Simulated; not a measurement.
{"formula": "Ho6RhBi2", "space_group": "P-62m", "property": "orbital make-up of the electronic states", "method": {"name": "r²SCAN+rVV10, with Löwdin's projections of the states", "program": "our DFT code", "known_error": "In our tests on 61 crystals, our DFT code and VASP agreed within 0.05 eV on a centre and 1 point on a share nine times in ten, but another choice of orbitals often changes a share by 10 to 60% of itself, and typically moves a centre by 0.1 eV, or by 0.3 for an early metal's d and 0.7 for a metal's p."}, "notes": ["Our DFT code projects the states on free atoms' orbitals, made orthogonal by Löwdin's method, and our own script averages over energy, so counts and shares are approximate.", "A shell's centre is the mean energy of the middle 80% of its filled states, over all its element's atoms, and its marks are the means around their 10% and 90% points. Its count includes its share of the bonds, so a formally empty shell has one too.", "Energies are from the Fermi level, and states are counted down to −12 eV, or −17 for Ho 5d, Bi 6s and Bi 6p. A shell may have gaps between its marks, so its centre is a mean and needn't be a level. Weight in a distant band can pull a mark far out, and the centre too.", "Densities of states are of both spins, and are converged to about 5%, except beside narrow peaks and in dips. Those at the Fermi level are averaged over about 0.1 eV, so beside a steep edge they take in its tail.", "The rest of the states lies in shells that aren't named, such as most elements' outer s, or in no orbital, as between the atoms. Most metals' empty p shells aren't projected on, so their neighbours' counts and shares take in part of that weight.", "The d shell of Ho is wide enough to take in part of the neighbours' states, so its weight in the filled states and at the Fermi level can be too high.", "These states are calculated without spin–orbit coupling, which would split Bi 6p.", "The remaining notes are on the crystal's structure and ground state.", "Ho is calculated as trivalent, with its 4f electrons held in the core, so their moment and levels are left out. Its PAW file is pslibrary's, regenerated with an added f projector that was set by agreement with VASP.", "The ground state's values with spin–orbit coupling are our DFT code's without it, plus the changes that VASP finds in r²SCAN, since our DFT code can't add it with our PAW files that hold 4f electrons in the core.", "r²SCAN+rVV10 can give a metal moments that are too large, or that the real one lacks, and can choose the wrong order."], "structure": {"cell": {"a": 8.279, "c": 4.094}, "sites": [["Ho", "3f", 0.3956, 0, 0], ["Ho", "3g", 0.7622, 0, 0.5], ["Rh", "1a", 0, 0, 0], ["Bi", "2d", "1/3", "2/3", 0.5]], "relaxed_in": "r²SCAN+rVV10", "starting_structure": "a calculated one from the Materials Project"}, "values": {"filled_shells": {"Ho 5d": {"electrons_per_atom": 2.1, "centre_eV": -1.88, "lower_mark_eV": -4.9, "upper_mark_eV": -0.3}, "Rh 4d": {"electrons_per_atom": 8.3, "centre_eV": -2.72, "lower_mark_eV": -3.3, "upper_mark_eV": -2.0}, "Bi 6s": {"electrons_per_atom": 1.6, "centre_eV": -11.46, "lower_mark_eV": -11.8, "upper_mark_eV": -10.1}, "Bi 6p": {"electrons_per_atom": 3.7, "centre_eV": -3.11, "lower_mark_eV": -4.5, "upper_mark_eV": -1.3}}, "states_at_the_fermi_level_per_eV_per_atom": 0.47, "mean_states_per_eV_per_atom_in_ranges_from_the_fermi_level": {"−1.5 to 0 eV": 0.67, "−0.3 to 0 eV": 0.49, "0 to 0.3 eV": 0.7, "0 to 1.5 eV": 0.81}, "shares_at_the_fermi_level_percent": {"Ho 5d": 81, "Rh 4d": 4, "Bi 6p": 3, "Bi 6s": 1, "the rest": 11}, "states_at_the_fermi_level_per_eV_per_atom_of_its_element": {"Ho 5d": 0.57, "Rh 4d": 0.18, "Bi 6s": 0.011, "Bi 6p": 0.072}}, "ground_state": {"method": "r²SCAN+rVV10", "program": "our DFT code", "energy_above_hull_meV_per_atom": 10, "magnetic_order_without_4f_moments": "ferromagnetic"}, "notes_on_the_results": {"notes": ["Within 1.5 eV of the Fermi level the density of states, per eV and atom and averaged over about 0.1 eV, is highest (1.10) at +0.60 eV. Within 1.5 eV of the Fermi level it is lowest (0.43) at the lower end of that range.", "The remaining notes are on the crystal's structure and ground state.", "Its lanthanide's own metal may have a lower magnetic order or stacking than we have counted, which could raise the energy above the hull slightly."]}, "run_times": {"this_property": ["Our DFT code, r²SCAN+rVV10 single point with density of states, 2 runs (9 atoms, 225 k-points, 1,296-point k-mesh for the density of states, spin-polarised): 65 s to 1.7 min each on 16 vCPUs (AMD EPYC)."]}}